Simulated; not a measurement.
{"formula": "LiCaMnH8", "space_group": "I-4", "property": "band gap", "method": {"name": "HSE06, without phonons or spin–orbit coupling, but for the values that name the coupling", "program": "dft", "known_error": "In our tests on eight compounds of Cr, Fe, Co or Ni without moments, HSE06's gap was always wider than the measured one, by 0.5 to 2.3 eV, about as much as it lay above plain r²SCAN's."}, "notes": ["Coordinates of k are in the reciprocal axes of the conventional cell."], "values": {"band_gap_eV": 3.62, "gap_type": "indirect", "valence_top_at": "zone-boundary point k = (0.5, 0.5, 0.5)", "conduction_bottom_at": "zone-boundary point k = (0, 0, 1)", "least_direct_gap_eV": 3.99, "least_direct_gap_at": "zone-boundary point k = (0, 0, 1)", "band_gap_with_spin_orbit_eV": 3.62}, "structure": {"cell": {"a": 5.135, "c": 6.954}, "sites": [["Li", "2a", 0, 0, 0], ["Ca", "2b", 0, 0, 0.5], ["Mn", "2c", 0, 0.5, 0.25], ["H", "8g", 0.0976, 0.3697, 0.0659], ["H", "8g", 0.2031, 0.7238, 0.2034]], "relaxed_in": "r²SCAN", "starting_structure": "a calculated one, made by putting other elements into a structure from the Materials Project or the Crystallography Open Database and relaxing it with the learned potential PET-OMat"}, "ground_state": {"method": "r²SCAN", "program": "dft", "energy_above_hull_meV_per_atom": 20, "band_gap_eV": 1.99, "magnetic_order": "none"}, "notes_on_the_results": {"notes": ["Spin–orbit coupling doesn't change the gap in r²SCAN on this structure, and so is taken not to change HSE06's."]}, "run_times": {"this_property": ["HSE06 single point with band energies (11 atoms, 5×5×5 k-mesh, bands at 4 k-points): 7 s on 16 vCPUs (AMD EPYC).", "r²SCAN+SOC single point with band energies (11 atoms, 5×5×5 k-mesh, with a search for the band edges over many further k-points): 9 s on 16 vCPUs (Intel Xeon).", "Together these used 4.3 vCPU-minutes.", "Of these, the runs added for a study of the band edges with spin–orbit coupling (methods run: r²SCAN+SOC) used 2.4 vCPU-minutes.", "A calculation may also rest on runs that weren't added for it."]}}